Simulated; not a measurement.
{"formula": "Cs2Rb2BeSb2", "space_group": "R-3m", "property": "orbital make-up of the electronic states", "method": {"name": "r²SCAN+rVV10, with Löwdin's projections of the states", "program": "our DFT code", "known_error": "In our tests on 61 crystals, our DFT code and VASP agreed within 0.05 eV on a centre and 1 point on a share nine times in ten, but another choice of orbitals often changes a share by 10 to 60% of itself, and typically moves a centre by 0.1 eV, or by 0.3 for an early metal's d and 0.7 for a metal's p."}, "notes": ["Our DFT code projects the states on free atoms' orbitals, made orthogonal by Löwdin's method, and our own script averages over energy, so counts and shares are approximate.", "A shell's centre is the mean energy of the middle 80% of its filled states, over all its element's atoms, and its marks are the means around their 10% and 90% points. Its count includes its share of the bonds, so a formally empty shell has one too.", "Energies are from the valence-band top, and states are counted down to −17 eV. A shell may have gaps between its marks, so its centre is a mean and needn't be a level. Weight in a distant band can pull a mark far out, and the centre too.", "The shares of the highest filled and the lowest empty state are means over any states that are degenerate with them. Those within 0.3 eV can differ, since a flatter band nearby can outweigh that state.", "The empty d shell of Cs isn't projected on, so the other atoms' shares take in part of that weight.", "These states are calculated without spin–orbit coupling, which would split Cs 5p, Rb 4p and Sb 5p.", "The remaining notes are on the crystal's structure and ground state.", "The gap in r²SCAN+rVV10 is typically 20 to 30% too narrow, by our tests."], "caution": "Some of these results are doubtful; see the notes after them.", "values": {"filled_shells": {"Cs 5p": {"electrons_per_atom": 6.0, "centre_eV": -9.39, "lower_mark_eV": -9.7, "upper_mark_eV": -8.9}, "Rb 4p": {"electrons_per_atom": 6.0, "centre_eV": -11.86, "lower_mark_eV": -11.9, "upper_mark_eV": -11.8}, "Sb 5s": {"electrons_per_atom": 1.6, "centre_eV": -7.7, "lower_mark_eV": -8.3, "upper_mark_eV": -5.9}, "Sb 5p": {"electrons_per_atom": 4.4, "centre_eV": -0.7, "lower_mark_eV": -2.1, "upper_mark_eV": -0.1}}, "shares_within_0.3_eV_of_the_valence_band_top_percent": {"Sb 5p": 88, "the rest": 11}, "shares_within_0.3_eV_of_the_conduction_band_bottom_percent": {"Sb 5s": 19, "Sb 5p": 1, "the rest": 79}, "shares_of_the_highest_filled_state_percent": {"Sb 5p": 94, "the rest": 6}, "shares_of_the_lowest_empty_state_percent": {"Sb 5s": 24, "the rest": 76}}, "structure": {"cell": {"a": 6.311, "c": 28.237}, "sites": [["Cs", "6c", 0, 0, 0.3653], ["Rb", "6c", 0, 0, 0.2087], ["Be", "3a", 0, 0, 0], ["Sb", "6c", 0, 0, 0.0804]], "relaxed_in": "r²SCAN+rVV10", "starting_structure": "a calculated one from the Open Quantum Materials Database"}, "ground_state": {"method": "r²SCAN+rVV10", "program": "our DFT code", "energy_above_hull_meV_per_atom": 6, "magnetic_order": "none"}, "notes_on_the_results": {"notes": ["The highest energy at which Cs 5p holds most of the states is −9.06 eV, and the next band begins 1.00 eV above that. The highest energy at which Rb 4p holds most of the states is −11.76 eV, and the next band begins 1.90 eV above that.", "The rest of the states lies in shells that aren't named, such as most elements' outer s, or in no orbital, as between the atoms. At the conduction-band bottom it is so large that the named shells are a poor description. Most metals' empty p shells aren't projected on, so their neighbours' counts and shares take in part of that weight."]}, "run_times": {"this_property": ["Our DFT code, r²SCAN+rVV10 single point with density of states (7 atoms, 5×5×5 k-mesh, 11×11×11 k-mesh for the density of states): 13 s on 16 vCPUs (AMD EPYC)."]}}